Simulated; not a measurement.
{"formula": "Sr5(PO4)3F", "space_group": "P6_3/m", "property": "a calculation that gave no result", "of": {"calculation": "a search for hops in a learned potential", "settings": {"ion": "Sr", "by": "interstitial"}}, "method": {"name": "a search for hops in a learned potential, for the crystal as relaxed in r²SCAN", "program": "UPET 0.3.1, and the DFT code"}, "notes": ["The remaining notes are on the crystal's structure and ground state.", "The gap in r²SCAN is typically 20 to 30% too narrow, by our tests."], "structure": {"cell": {"a": 9.725, "c": 7.299}, "sites": [["Sr", "4f", "1/3", "2/3", -0.0003], ["Sr", "6h", 0.0143, 0.2545, 0.25], ["P", "6h", 0.4001, 0.3679, 0.25], ["O", "6h", 0.1494, 0.6688, 0.25], ["O", "6h", 0.5362, 0.1197, 0.25], ["O", "12i", 0.0845, 0.3448, 0.5789], ["F", "2a", 0, 0, 0.25]], "relaxed_in": "r²SCAN", "starting_structure": "a measured one from the Crystallography Open Database"}, "ground_state": {"method": "r²SCAN", "program": "dft", "energy_above_hull_meV_per_atom": 0, "magnetic_order": "none"}, "notes_on_the_results": {"notes": ["No barrier is given for interstitial Sr in all three directions, since the search in the learned potential failed to reach the saddle of a hop that may decide the barrier, and a second search, in PET-OMat, gave no sound path either. So DFT had no sound path to calculate. The search ran in the learned potential PET-MAD, in a supercell of 84 atoms that repeats every 9.7 Å, with the crystal's lattice held. The interstitial and its saddles were then relaxed again in a cell of 252 atoms (16.8 Å), whose energies are given. The potential has no notion of charge. The interstitial can rest in several forms. Form A is at (0.00, 0.00, 0.00), with 2 F at 2.30 Å and 6 O at 2.71 Å. Form B, which is 1.88 eV higher, is a pair of Sr atoms 3.00 Å apart that share one Sr1 site. Form C, which is 1.97 eV higher, is at (0.45, 0.16, 0.03), with 6 O at 2.35 to 2.57 Å, 3 P at 2.87 to 2.99 Å and 3 Sr at 3.00 to 3.39 Å. Energies are counted from the interstitial's lowest form. The interstitial's lowest hops are one from form A to form A, in which 2 atoms move together, by 3.02 and 3.02 Å, with its saddle at 1.40 eV; one from form A to form C, in which 2 atoms move together, by 3.02 and 2.48 Å, at 1.80 eV in the smaller cell; one from form B to form B, in which 3 atoms move together, by 3.25, 1.89 and 1.11 Å, at 1.88 eV in the smaller cell; one from form A to form B, in which 3 atoms move together, by 3.02, 2.52 and 1.11 Å, at 1.88 eV in the smaller cell; one from form A to form C, in which 2 atoms move together, by 3.18 and 3.02 Å, at 1.97 eV. A saddle that is given only for the smaller cell couldn't be followed into the larger. Of 79 candidate hops, 23 were followed to a saddle, and 9 of those proved to be several hops in a row. The search dropped 2 of the 79 beforehand, for lying over about 5 eV halfway or for sliding to another resting place. As the potential relaxes them, without DFT, the hops that it followed to a saddle cross the crystal in all three directions at 1.88 eV, which is at best an upper limit. That figure doesn't count as a value. Halfway along, and roughly relaxed by the potential in the smaller cell, 3 hops whose saddles weren't reached lie at 0.18 eV (though its saddle is probably over 1.73), 0.82 eV (though its saddle is probably over 1.73) and 1.44 eV (though its saddle is probably over 1.73). The search broke down there, so that is no result. The search was then repeated with PET-OMat as the potential. As the potential relaxes them, without DFT, the hops that it followed to a saddle cross the crystal in all three directions at 2.10 eV, which is at best an upper limit. That figure doesn't count as a value. Halfway along, and roughly relaxed by the potential in the smaller cell, 3 hops whose saddles weren't reached lie at 0.85 eV (though its saddle is probably over 1.76), 1.23 eV and 1.34 eV (though its saddle is probably over 1.76). The search broke down there, so that is no result. Every barrier, place, length and energy here, but the perfect crystal's, comes from structures that the learned potential relaxed and DFT didn't. Fixed settings of the search for hops, unless a run says otherwise: BFGS relaxes the defect's forms to 0.015 eV/Å or for 150 steps, whichever comes first. Each hop is first relaxed halfway along, in up to 5 of the roomiest ways past the atoms in between. Only hops that may bear on a barrier, and a few more, get a band, by one of those ways. Another way gets one only if its middle lies below that band's top, so a lower way can be missed. A band starts with 5 to 9 images between its ends, and has springs of 1 eV/Å² and the improved tangent. FIRE moves it to 0.3 eV/Å or for 25 steps, and then, with its top image climbing and looser limits for the others, to 0.04 eV/Å or for 80 steps. A band that passes a resting place is split there. A top image that hasn't settled is then moved on its own, by BFGS. A hop is given up if its ends relax to other places, if over 0.12 eV/Å is left on its top image, or if an atom jumps over 2.2 Å between images. In a larger cell BFGS relaxes each form and saddle to 0.01 eV/Å or for 110 steps, with a saddle kept from moving along its unstable mode, or along its band if none is found. It counts as lost there if its fastest atom's distance to one of its 4 nearest neighbours changes by over 0.3 Å. Any band still running 120 minutes into the search is stopped, and so is any relaxation at 180 minutes. Fixed settings of the denser bands in PET-MAD: up to 12 hops that still have no saddle, and may decide the easiest path or the barrier that was asked for, get such bands from two starts, and keep the lower. Those have 7 to 35 images between their ends, whatever number the run has set, and springs of 5 eV/Å². FIRE moves them whole for up to 250 steps, and only then do their top images climb, by BFGS. They are given up 220 minutes into the search, and in this potential the search's other two limits on time are 180 minutes longer than usual. In the supercell the potential has 1.21 eV for the saddle that limits its own easiest path, and on the same structures, with no atom moved, a second potential, PET-OMat, has 1.23 eV."]}, "run_times": {"this_calculation": ["The learned potential PET-MAD, relaxations and nudged elastic bands for an interstitial's hops, then single points of the smaller cell in PET-OMat (85 atoms, at least 23 paths, minima and saddles relaxed again with 253 atoms): 5.3 h on 16 vCPUs (AMD EPYC).", "The learned potential PET-OMat, relaxations and nudged elastic bands for an interstitial's hops, then single points of the smaller cell in PET-MAD (85 atoms, at least 34 paths, minima and saddles relaxed again with 253 atoms): 4.3 h on 16 vCPUs (AMD EPYC).", "Together these used 154 vCPU-hours."]}}